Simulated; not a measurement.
{"material": "monolayer WS₂ on TaSe₂", "family": "contacts to monolayer semiconductors", "design": {"channel": "WS2", "contact": "TaSe2", "face": null}, "system": "monolayer WS₂ on TaSe₂", "channel": "WS₂", "contact": "TaSe₂", "contact_structure": "2H", "contact_face": "(0001)", "method": "One unstrained sheet on a slab of the contact, relaxed in r²SCAN+rVV10 by our DFT code, with 0.1 eV of Gaussian smearing, from a structure that the learned potential PET-MAD had chosen and relaxed. The free sheet's HSE06 band edges, with spin–orbit shifts from r²SCAN in VASP, are placed by the electrostatic potential at the sheet's innermost atoms. The values are the cells' weighted mean.", "check_against_measurements": {"summary": "Against published spectra of 18 monolayers on clean conductors (such as those of Bruix et al.), hole barriers were 0.20 eV off (root mean square, and 0.64 at worst), and the change from one channel to another 0.13 eV off, while three monolayer transistors' electron barriers (Xing et al. and Liu et al.) were 0.16 to 0.63 eV under the calculated ones. The change from one contact to another is much less sure: in those spectra it was 0.23 eV off, no better than predicting no change (0.20), and in devices, mostly of thicker flakes that were calculated as one sheet, it was 0.34 eV off against 0.42, a gain that rests on one laboratory's series, with only 5 of 14 large calculated changes measured at half their size or more. One more measured contact gave no result, as its relaxation didn't settle. A later comparison, with one spectrum each of MoSSe, WSSe, PtTe₂, phosphorene, arsenene and PbI₂ (such as that of Sakano et al.), was worse: their hole barriers were 0.38 eV off (0.73 for phosphorene), and a change of channel 0.41 eV, against 0.73 for predicting none. Beyond those, only the dichalcogenides of Mo and W, PtSe₂, InSe and GaSe were compared. The other properties, the metallic compounds and most of the other contacts weren't.", "properties": {"electron barrier": {"bar": "missed, with an error of 0.23 eV in a change of contact in spectra, against 0.20 for predicting no change, though it met the bar in devices and, over all the spectra, for a change of channel", "least_change_taken_as_resolved": "0.45 eV"}, "hole barrier": {"bar": "missed, with an error of 0.23 eV in a change of contact in spectra, against 0.20 for predicting no change, though it met the bar in devices and, over all the spectra, for a change of channel", "least_change_taken_as_resolved": "0.45 eV"}}, "failed": {"a barrier's change between two contacts, against spectra": "an error in a change of 0.23 eV, against a bar of 0.40 and 0.20 for predicting no change, though it beat that against devices"}}, "limits": "This is an ideal, clean and static contact to an undoped sheet, unlike a metal that is evaporated straight onto one. The free sheet's edges are moved rigidly, which leaves out the contact's screening of the gap and the mixing of their states. Barriers read from transistors can be far lower. Only Fe, Co and Ni have spin, and no charge density wave is looked for. The sheet can shift one thin slab's work function by up to about 0.3 eV.", "definitions": "The electron barrier is the sheet's conduction edge less the Fermi level, and the hole barrier the Fermi level less its valence edge. The spacing is between the two facing planes of atoms. The work of separation parts the two without letting either relax.", "free_sheet": {"lattice_A": [3.17, 3.17], "ionisation_energy_eV": 5.89, "electron_affinity_eV": 3.823}, "values": {"electron_barrier_eV": 1.666, "hole_barrier_eV": 0.4, "work_function_of_slab_underside_eV": 5.623, "vacuum_level_change_on_adding_sheet_eV": -0.125, "rigid_work_of_separation_J_per_m2": 0.304, "spacing_between_outer_planes_A": 3.381}, "cells": [{"contact_thickness": "2 layers", "contact_strains": [0.0007, 0.0007], "area_A2": 165.3, "weight": 1, "values": {"electron_barrier_eV": 1.666, "hole_barrier_eV": 0.4, "work_function_of_slab_underside_eV": 5.623, "vacuum_level_change_on_adding_sheet_eV": -0.125, "rigid_work_of_separation_J_per_m2": 0.304, "spacing_between_outer_planes_A": 3.381}, "largest_force_eV_per_A": 0.034, "structure_from_learned_potential": {"cell_A": [[-11.093, 8.235, 0.0], [-1.585, -13.725, 0.0], [0.0, 0.0, 30.414]], "symbols": ["W", "S", "S", "W", "S", "S", "W", "S", "S", "W", "S", "S", "W", "S", "S", "W", "S", "S", "W", "S", "S", "W", "S", "S", "W", "S", "S", "W", "S", "S", "W", "S", "S", "W", "S", "S", "W", "S", "S", "W", "S", "S", "W", "S", "S", "W", "S", "S", "W", "S", "S", "W", "S", "S", "W", "S", "S", "Se", "Se", "Se", "Se", "Se", "Se", "Se", "Se", "Se", "Se", "Se", "Se", "Se", "Se", "Se", "Se", "Ta", "Ta", "Ta", "Ta", "Ta", "Ta", "Ta", "Ta", "Ta", "Ta", "Ta", "Ta", "Ta", "Ta", "Ta", "Ta", "Se", "Se", "Se", "Se", "Se", "Se", "Se", "Se", "Se", "Se", "Se", "Se", "Se", "Se", "Se", "Se", "Se", "Se", "Se", "Se", "Se", "Se", "Se", "Se", "Se", "Se", "Se", "Se", "Se", "Se", "Se", "Se", "Ta", "Ta", "Ta", "Ta", "Ta", "Ta", "Ta", "Ta", "Ta", "Ta", "Ta", "Ta", "Ta", "Ta", "Ta", "Ta", "Se", "Se", "Se", "Se", "Se", "Se", "Se", "Se", "Se", "Se", "Se", "Se", "Se", "Se", "Se", "Se"], "positions_A": [[-16.386, -11.592, 21.852], [-16.386, -9.76, 23.414], [-16.384, -9.758, 20.297], [-17.972, -8.846, 21.85], [-17.97, -7.016, 23.412], [-17.968, -7.017, 20.285], [-19.554, -6.103, 21.85], [-19.555, -4.273, 23.414], [-19.559, -4.27, 20.293], [-11.629, -14.337, 21.852], [-11.631, -12.507, 23.414], [-11.629, -12.508, 20.288], [-13.216, -11.596, 21.852], [-13.215, -9.762, 23.414], [-13.214, -9.77, 20.294], [-14.799, -8.847, 21.853], [-14.8, -7.016, 23.412], [-14.794, -7.019, 20.289], [-16.385, -6.104, 21.849], [-16.385, -4.273, 23.412], [-16.387, -4.277, 20.289], [-17.97, -3.36, 21.852], [-17.969, -1.527, 23.413], [-17.965, -1.53, 20.298], [-19.554, -0.612, 21.852], [-19.555, 1.218, 23.413], [-19.552, 1.216, 20.288], [-10.048, -11.591, 21.852], [-10.047, -9.761, 23.413], [-10.042, -9.761, 20.289], [-11.631, -8.848, 21.85], [-11.632, -7.017, 23.412], [-11.632, -7.019, 20.286], [-13.215, -6.102, 21.849], [-13.217, -4.272, 23.412], [-13.216, -4.269, 20.288], [-14.802, -3.358, 21.849], [-14.8, -1.528, 23.412], [-14.798, -1.53, 20.285], [-16.382, -0.612, 21.851], [-16.386, 1.218, 23.413], [-16.384, 1.218, 20.288], [-17.97, 2.132, 21.85], [-17.97, 3.962, 23.413], [-17.97, 3.96, 20.288], [-10.047, -6.106, 21.85], [-10.047, -4.273, 23.414], [-10.048, -4.275, 20.298], [-11.633, -3.356, 21.852], [-11.632, -1.526, 23.413], [-11.624, -1.524, 20.293], [-13.216, -0.613, 21.849], [-13.217, 1.216, 23.413], [-13.219, 1.218, 20.29], [-8.461, -3.359, 21.852], [-8.46, -1.527, 23.413], [-8.458, -1.532, 20.291], [-8.476, 6.18, 16.868], [-8.865, 2.745, 16.865], [-5.709, 4.125, 16.853], [-9.275, -0.678, 16.866], [-6.087, 0.688, 16.864], [-2.92, 2.073, 16.864], [-9.654, -4.106, 16.85], [-6.493, -2.737, 16.867], [-3.334, -1.366, 16.866], [-0.149, -0.001, 16.867], [-6.889, -6.169, 16.867], [-3.716, -4.808, 16.855], [-0.551, -3.414, 16.862], [-4.115, -8.228, 16.868], [-0.942, -6.851, 16.866], [-1.349, -10.294, 16.863], [-7.693, 4.357, 15.204], [-8.076, 0.911, 15.21], [-4.905, 2.291, 15.208], [-8.468, -2.497, 15.204], [-5.313, -1.14, 15.203], [-2.136, 0.233, 15.214], [-8.872, -5.95, 15.208], [-5.703, -4.568, 15.209], [-2.536, -3.19, 15.207], [-10.453, 6.41, 15.202], [-6.098, -7.997, 15.209], [-2.926, -6.64, 15.204], [-10.848, 2.984, 15.21], [-3.324, -10.051, 15.203], [-11.258, -0.45, 15.209], [-11.648, -3.887, 15.206], [-8.475, 6.184, 13.542], [-8.871, 2.747, 13.551], [-5.703, 4.124, 13.55], [-9.273, -0.676, 13.548], [-6.098, 0.695, 13.547], [-2.926, 2.064, 13.551], [-9.662, -4.11, 13.551], [-6.494, -2.741, 13.544], [-3.325, -1.363, 13.55], [-0.158, 0.007, 13.549], [-6.89, -6.168, 13.55], [-3.72, -4.798, 13.551], [-0.554, -3.425, 13.549], [-4.12, -8.228, 13.544], [-0.944, -6.852, 13.549], [-1.343, -10.288, 13.547], [-7.924, -7.777, 10.316], [-6.735, 2.516, 10.316], [-5.15, -9.836, 10.316], [-7.132, -0.915, 10.316], [-3.962, 0.458, 10.316], [-2.377, -11.895, 10.316], [-7.528, -4.346, 10.316], [-4.358, -2.974, 10.316], [-1.189, -1.601, 10.316], [-10.697, -5.719, 10.316], [-4.754, -6.405, 10.316], [-1.585, -5.032, 10.316], [-9.509, 4.575, 10.316], [-1.981, -8.464, 10.316], [-9.905, 1.144, 10.316], [-10.301, -2.287, 10.316], [-7.528, 4.346, 8.667], [-7.924, 0.915, 8.667], [-4.754, 2.287, 8.667], [-8.32, -2.516, 8.667], [-5.15, -1.144, 8.667], [-1.981, 0.229, 8.667], [-8.716, -5.947, 8.667], [-5.547, -4.575, 8.667], [-2.377, -3.202, 8.667], [-10.301, 6.405, 8.667], [-5.943, -8.006, 8.667], [-2.773, -6.634, 8.667], [-10.697, 2.974, 8.667], [-3.17, -10.065, 8.667], [-11.093, -0.458, 8.667], [-11.49, -3.889, 8.667], [-7.924, -7.777, 7.0], [-6.735, 2.516, 7.0], [-5.15, -9.836, 7.0], [-7.132, -0.915, 7.0], [-3.962, 0.458, 7.0], [-2.377, -11.895, 7.0], [-7.528, -4.346, 7.0], [-4.358, -2.974, 7.0], [-1.189, -1.601, 7.0], [-10.697, -5.719, 7.0], [-4.754, -6.405, 7.0], [-1.585, -5.032, 7.0], [-9.509, 4.575, 7.0], [-1.981, -8.464, 7.0], [-9.905, 1.144, 7.0], [-10.301, -2.287, 7.0]]}, "structure_after_dft": {"cell_A": [[-11.093, 8.235, 0.0], [-1.585, -13.725, 0.0], [0.0, 0.0, 30.414]], "symbols": ["W", "S", "S", "W", "S", "S", "W", "S", "S", "W", "S", "S", "W", "S", "S", "W", "S", "S", "W", "S", "S", "W", "S", "S", "W", "S", "S", "W", "S", "S", "W", "S", "S", "W", "S", "S", "W", "S", "S", "W", "S", "S", "W", "S", "S", "W", "S", "S", "W", "S", "S", "W", "S", "S", "W", "S", "S", "Se", "Se", "Se", "Se", "Se", "Se", "Se", "Se", "Se", "Se", "Se", "Se", "Se", "Se", "Se", "Se", "Ta", "Ta", "Ta", "Ta", "Ta", "Ta", "Ta", "Ta", "Ta", "Ta", "Ta", "Ta", "Ta", "Ta", "Ta", "Ta", "Se", "Se", "Se", "Se", "Se", "Se", "Se", "Se", "Se", "Se", "Se", "Se", "Se", "Se", "Se", "Se", "Se", "Se", "Se", "Se", "Se", "Se", "Se", "Se", "Se", "Se", "Se", "Se", "Se", "Se", "Se", "Se", "Ta", "Ta", "Ta", "Ta", "Ta", "Ta", "Ta", "Ta", "Ta", "Ta", "Ta", "Ta", "Ta", "Ta", "Ta", "Ta", "Se", "Se", "Se", "Se", "Se", "Se", "Se", "Se", "Se", "Se", "Se", "Se", "Se", "Se", "Se", "Se"], "positions_A": [[-16.385, -11.589, 21.786], [-16.384, -9.758, 23.35], [-16.384, -9.753, 20.233], [-17.971, -8.843, 21.785], [-17.967, -7.014, 23.347], [-17.965, -7.013, 20.217], [-19.551, -6.1, 21.783], [-19.556, -4.271, 23.349], [-19.559, -4.266, 20.225], [-11.623, -14.334, 21.786], [-11.628, -12.505, 23.348], [-11.627, -12.506, 20.218], [-13.215, -11.596, 21.785], [-13.211, -9.764, 23.348], [-13.215, -9.77, 20.228], [-14.796, -8.845, 21.788], [-14.794, -7.014, 23.348], [-14.791, -7.017, 20.221], [-16.38, -6.103, 21.783], [-16.383, -4.274, 23.348], [-16.388, -4.276, 20.222], [-17.969, -3.359, 21.789], [-17.966, -1.526, 23.35], [-17.963, -1.529, 20.236], [-19.551, -0.61, 21.786], [-19.552, 1.22, 23.346], [-19.549, 1.219, 20.218], [-10.047, -11.587, 21.785], [-10.044, -9.757, 23.347], [-10.041, -9.756, 20.22], [-11.629, -8.846, 21.782], [-11.629, -7.016, 23.344], [-11.631, -7.016, 20.216], [-13.212, -6.098, 21.782], [-13.215, -4.269, 23.346], [-13.216, -4.264, 20.22], [-14.801, -3.356, 21.783], [-14.796, -1.527, 23.346], [-14.797, -1.529, 20.217], [-16.379, -0.61, 21.785], [-16.383, 1.22, 23.348], [-16.381, 1.22, 20.218], [-17.967, 2.133, 21.783], [-17.968, 3.962, 23.347], [-17.969, 3.961, 20.219], [-10.045, -6.103, 21.782], [-10.046, -4.273, 23.348], [-10.05, -4.272, 20.228], [-11.63, -3.353, 21.786], [-11.627, -1.523, 23.348], [-11.62, -1.52, 20.227], [-13.214, -0.611, 21.782], [-13.216, 1.217, 23.348], [-13.219, 1.22, 20.221], [-8.46, -3.36, 21.785], [-8.456, -1.528, 23.348], [-8.454, -1.532, 20.224], [-8.388, 6.181, 16.869], [-8.761, 2.742, 16.785], [-5.597, 4.104, 16.85], [-9.186, -0.677, 16.863], [-5.971, 0.697, 16.86], [-2.831, 2.074, 16.864], [-9.548, -4.109, 16.772], [-6.38, -2.754, 16.869], [-3.226, -1.368, 16.785], [-0.039, -0.02, 16.866], [-6.777, -6.158, 16.868], [-3.628, -4.811, 16.854], [-0.432, -3.402, 16.858], [-4.012, -8.229, 16.782], [-0.828, -6.871, 16.868], [-1.235, -10.283, 16.858], [-7.533, 4.423, 15.182], [-7.935, 0.836, 15.187], [-4.798, 2.291, 15.182], [-8.314, -2.439, 15.183], [-5.282, -1.137, 15.179], [-1.978, 0.3, 15.19], [-8.736, -6.027, 15.184], [-5.593, -4.567, 15.187], [-2.393, -3.276, 15.186], [-10.343, 6.41, 15.176], [-6.084, -7.991, 15.184], [-2.762, -6.569, 15.18], [-10.828, 2.99, 15.188], [-3.183, -10.133, 15.178], [-11.151, -0.453, 15.184], [-11.622, -3.88, 15.184], [-8.384, 6.183, 13.5], [-8.764, 2.745, 13.588], [-5.591, 4.104, 13.506], [-9.181, -0.678, 13.51], [-5.979, 0.703, 13.507], [-2.836, 2.062, 13.508], [-9.555, -4.112, 13.584], [-6.381, -2.759, 13.505], [-3.215, -1.368, 13.587], [-0.045, -0.012, 13.507], [-6.774, -6.156, 13.512], [-3.631, -4.801, 13.509], [-0.436, -3.413, 13.507], [-4.015, -8.228, 13.584], [-0.826, -6.871, 13.506], [-1.225, -10.279, 13.504], [-7.924, -7.777, 10.426], [-6.735, 2.516, 10.426], [-5.15, -9.836, 10.426], [-7.132, -0.915, 10.426], [-3.962, 0.458, 10.426], [-2.377, -11.895, 10.426], [-7.528, -4.346, 10.426], [-4.358, -2.974, 10.426], [-1.189, -1.601, 10.426], [-10.697, -5.719, 10.426], [-4.754, -6.405, 10.426], [-1.585, -5.032, 10.426], [-9.509, 4.575, 10.426], [-1.981, -8.464, 10.426], [-9.905, 1.144, 10.426], [-10.301, -2.287, 10.426], [-7.528, 4.346, 8.772], [-7.924, 0.915, 8.772], [-4.754, 2.287, 8.772], [-8.32, -2.516, 8.772], [-5.15, -1.144, 8.772], [-1.981, 0.229, 8.772], [-8.716, -5.947, 8.772], [-5.547, -4.575, 8.772], [-2.377, -3.202, 8.772], [-10.301, 6.405, 8.772], [-5.943, -8.006, 8.772], [-2.773, -6.634, 8.772], [-10.697, 2.974, 8.772], [-3.17, -10.065, 8.772], [-11.093, -0.458, 8.772], [-11.49, -3.889, 8.772], [-7.924, -7.777, 7.106], [-6.735, 2.516, 7.106], [-5.15, -9.836, 7.106], [-7.132, -0.915, 7.106], [-3.962, 0.458, 7.106], [-2.377, -11.895, 7.106], [-7.528, -4.346, 7.106], [-4.358, -2.974, 7.106], [-1.189, -1.601, 7.106], [-10.697, -5.719, 7.106], [-4.754, -6.405, 7.106], [-1.585, -5.032, 7.106], [-9.509, 4.575, 7.106], [-1.981, -8.464, 7.106], [-9.905, 1.144, 7.106], [-10.301, -2.287, 7.106]]}}], "notes_on_the_results": {"notes": ["the contact's top layer has distorted, by up to 0.09 Å, as in a charge density wave that fits this cell or by the sheet's pull, while the slab's bottom was held flat, so the barriers and the step in the vacuum level include any change that this makes in the contact"]}, "run_times": ["starting structure from the learned potential PET-MAD (153 atoms): 70 s on 16 vCPUs (AMD EPYC).", "r²SCAN+rVV10 relaxation in our DFT code (153 atoms): 2,995 s on 60 vCPUs (AMD EPYC).", "r²SCAN+rVV10 single point in our DFT code (153 atoms): 1,161 s on 60 vCPUs (AMD EPYC).", "r²SCAN+rVV10 single points on the whole and its two parts in our DFT code (153 atoms): 1,106 s on 60 vCPUs (AMD EPYC)."]}